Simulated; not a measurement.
{"formula": "Ba5H4S2", "space_group": "R-3m", "property": "Bader charges", "method": {"name": "r²SCAN+rVV10, with Bader's analysis of the density", "program": "our DFT code", "known_error": "In our tests on over 100 crystals, our DFT code's and VASP's mean charges of an element differed by 0.01 e in the median, and by about 0.3 e at most, in perchlorates, where our DFT code's match a calculation with all the electrons."}, "notes": ["Sites are numbered by element in the order of the structure's list, and are given only where an element's atoms differ by 0.05 e or more.", "A Bader charge is not an oxidation state: in a salt it's usually smaller, and in an alloy it also counts how the atoms share the space.", "Our own script averages the atoms' charges, and gives any maximum of the density on a bond between two like atoms of a non-metal or metalloid to those atoms.", "Electrons between the atoms, as in an electride, count as an atom's unless the density has a maximum there.", "The remaining notes are on the crystal's structure and ground state.", "r²SCAN+rVV10 can give a metal moments that are too large, or that the real one lacks, and can choose the wrong order."], "caution": "The crystal's structure or ground state is in some doubt; see the notes after the results.", "values": {"mean_charges_e": {"Ba": 1.28, "H": -0.81, "S": -1.46}, "charges_of_unlike_sites_e": {"Ba1": 1.46, "Ba2": 1.07, "Ba3": 1.4}, "mean_basin_volumes_Å3": {"Ba": 32.6, "H": 16.5, "S": 37.0}, "electrons_outside_the_atoms_per_formula_unit": 0.22}, "structure": {"cell": {"a": 4.517, "c": 52.537}, "sites": [["Ba", "3a", 0, 0, 0], ["Ba", "6c", 0, 0, 0.1375], ["Ba", "6c", 0, 0, 0.2634], ["H", "6c", 0, 0, 0.0878], ["H", "6c", 0, 0, 0.1919], ["S", "6c", 0, 0, 0.3684]], "relaxed_in": "r²SCAN+rVV10", "starting_structure": "a calculated one from the Alexandria database"}, "ground_state": {"method": "r²SCAN+rVV10", "program": "our DFT code", "energy_above_hull_meV_per_atom": 56, "magnetic_order": "ferromagnetic", "kind_of_order_is_decided_in_this_method": false}, "notes_on_the_results": {"notes": ["The density has maxima away from the nuclei, whose 0.22 electrons per formula unit belong to no atom.", "The basins leave out 2% of the cell, where the density is under 0.001 electrons per bohr³ or belongs to no atom.", "The remaining notes are on the crystal's structure and ground state.", "The magnetic order is undecided, since a rougher run with opposed spins, which are slight within the atomic spheres, ended near or below parallel spins and wasn't followed up."]}, "run_times": {"this_property": ["Our DFT code, r²SCAN+rVV10 single point with Bader charges (11 atoms, 361 k-points, spin-polarised): 19 s on 16 vCPUs (AMD EPYC)."]}}